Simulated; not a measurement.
{"material": "amorphous In₅₃Al₃₀Ga₁₁Si₆ oxide", "nominal_atomic_percent": {"Al": 11.86, "Ga": 4.35, "In": 20.95, "O": 60.47, "Si": 2.37}, "how_its_cells_were_made": "The learned potential PET-MAD-S 1.6 cooled 6 melts of about 102 atoms (starting temperature 3300 to 3700 K) at 73 to 80 K/ps, with its pressure corrected to DFT's, to 45% of their starting temperature, and then to 300 K in a few ps. VASP, in r²SCAN+rVV10 without spin, then relaxed each glass's atoms and volume at 0 K. Springs kept the hot anions from pairing. So fast a quench leaves more disorder than a real glass has, and the composition may really crystallise or unmix.", "cell": "Number 1 of 6. One cell's values scatter about the glass's.", "atoms_in_the_cell": {"Al": 12, "Ga": 5, "In": 21, "O": 61, "Si": 2}, "structure": {"method": "A learned potential's quench, last relaxed in r²SCAN+rVV10 by our DFT code.", "cubic_cell_side_angstrom": 10.724, "positions_angstrom": {"Al": [[4.33, 0.21, 1.45], [3.6, 4.14, 4.21], [9.82, 1.37, 5.61], [7.05, 6.74, 0.31], [9.48, 8.27, 0.38], [10.11, 0.72, 0.65], [1.6, 9.03, 1.19], [3.75, 6.32, 6.1], [10.22, 7.93, 6.04], [5.24, 1.16, 4.38], [2.91, 3.01, 6.94], [8.59, 4.86, 2.69]], "Ga": [[1.33, 6.19, 0.21], [5.11, 2.36, 9.08], [4.6, 9.49, 6.83], [1.85, 7.94, 8.5], [0.88, 3.02, 9.9]], "In": [[3.99, 6.79, 1.73], [8.85, 4.77, 5.9], [2.41, 0.01, 9.61], [5.39, 9.64, 9.67], [0.07, 3.13, 3.31], [6.86, 9.45, 2.44], [7.53, 10.2, 5.86], [3.42, 8.81, 4.13], [10.33, 10.1, 3.42], [8.74, 2.43, 8.45], [1.03, 5.18, 7.29], [2.25, 1.09, 3.13], [0.8, 6.61, 3.7], [10.0, 9.94, 8.32], [6.43, 6.94, 4.72], [4.6, 5.95, 9.34], [3.36, 3.63, 1.12], [6.69, 4.0, 0.2], [7.46, 7.61, 8.1], [5.83, 4.05, 6.28], [9.55, 5.39, 9.74]], "O": [[9.07, 0.84, 7.1], [3.61, 4.97, 2.61], [8.82, 8.78, 6.73], [0.22, 1.25, 2.38], [2.75, 4.46, 5.89], [8.52, 0.68, 1.6], [10.21, 3.04, 5.3], [7.62, 3.16, 6.51], [6.33, 9.45, 7.75], [6.37, 2.51, 1.51], [0.57, 8.56, 7.29], [6.69, 0.91, 3.4], [1.52, 4.3, 0.41], [1.79, 3.36, 8.28], [4.18, 0.11, 3.32], [8.89, 0.41, 4.5], [5.51, 0.14, 5.78], [5.04, 8.07, 2.91], [10.57, 6.17, 5.82], [4.96, 5.63, 7.41], [9.78, 4.38, 7.8], [7.34, 8.77, 4.28], [8.99, 8.4, 9.42], [6.89, 2.66, 9.34], [3.59, 9.17, 8.46], [1.78, 7.32, 1.83], [1.26, 8.91, 10.02], [8.03, 5.31, 1.13], [4.88, 5.42, 4.89], [2.16, 3.11, 3.5], [7.57, 5.85, 9.48], [3.4, 1.66, 1.42], [10.39, 8.26, 4.31], [9.79, 3.32, 10.18], [2.62, 6.64, 7.46], [2.87, 9.82, 5.91], [7.46, 6.33, 6.49], [8.59, 3.05, 2.79], [4.56, 2.79, 7.43], [7.89, 8.07, 1.18], [5.58, 5.83, 0.73], [4.79, 2.83, 4.55], [4.72, 7.93, 5.79], [10.46, 9.58, 1.21], [7.79, 5.42, 4.09], [4.56, 3.82, 10.13], [1.06, 1.32, 10.6], [10.35, 5.1, 2.95], [0.57, 0.35, 5.28], [2.62, 1.64, 5.95], [4.39, 0.79, 9.63], [9.4, 0.61, 9.74], [3.17, 9.78, 0.76], [0.72, 6.23, 9.11], [1.74, 9.72, 2.97], [5.97, 7.68, 9.8], [10.27, 6.72, 0.59], [1.29, 0.35, 7.84], [2.61, 6.92, 4.61], [5.84, 10.29, 0.89], [3.11, 6.67, 10.51]], "Si": [[1.84, 0.29, 6.31], [7.58, 1.8, 2.33]]}}, "density": {"method": "The volume that VASP's r²SCAN+rVV10 gave after the learned potential's quench.", "known_error": "It was 4% from the measured density (root mean square) in 45 oxide glasses and dense films.", "g_per_cm3": 5.54}, "thermal_conductivity": {"method": "Calculated by the harmonic theory of Allen and Feldman, in r²SCAN+rVV10 without spin, by our plane-wave PAW DFT code. That relaxed the cell's atoms again at its volume, to 0.003 eV/Å, and found its force constants by perturbation theory, at 500 eV and Γ. They were interpolated to 4×4×4 wavevectors, with the long-ranged forces of the Born charges. A mode's diffusivity sums its couplings to the others by the heat flux, and we gave that sum's delta function a Gaussian's standard deviation of 1.2 meV, which is four spacings of the lower half of the modes. The modes have Bose–Einstein statistics, and the structure is frozen at every temperature. Anharmonicity, the long free paths of sound waves, any electrons' heat and a film's interfaces are left out.", "known_error": "It usually reads low, and it failed its check on films. For about 55 bulk oxide glasses at room temperature, it gave a median 0.8 of the measured value, and 0.65 to 1.1 for eight in ten. About a quarter of those were measured as diffusivities, which we multiplied by our own heat capacities. For 19 oxide and nitride films the median was 0.8 too, but that range was 0.5 to 1.6, and it predicted the changes between one laboratory's films no better than assuming none. In–Zn and In–Ga–Zn oxides read 0.45 to 0.75, and no oxide of Hf or Zr could be checked. Other temperatures are nearly unchecked, and the cold values can be much lower still, as Si₃N₄'s was at 100 K.", "at_300_k_w_per_m_k": 0.792, "along_x_y_and_z_at_300_k_w_per_m_k": [0.787, 0.801, 0.787], "by_temperature_w_per_m_k": {"100 K": 0.411, "150 K": 0.559, "200 K": 0.665, "250 K": 0.739, "300 K": 0.792, "400 K": 0.856, "500 K": 0.892, "600 K": 0.913}}, "dielectric_response": {"method": "Perturbation theory in r²SCAN+rVV10 by our DFT code, on a shifted 2×2×2 mesh, with the ions' part from the harmonic modes at Γ. One soft mode can dominate that part in a cell.", "known_error": "These weren't themselves checked against measurements. In 356 oxide cells both constants were a median 2% above those of a method in VASP, whose static constant erred by about 25% against measured oxides. That one was 1.6 to 1.8 times too high for five of nine films with much La or Zr, and only 0.4 to 0.6 of the four highest measured constants, those of Nb₂O₅, SrTa₂O₆, LaLuO₃ and a bismuth borate.", "electronic_dielectric_constant": 3.74, "static_dielectric_constant": 14.1, "mean_born_charges_e": {"Al": 2.85, "Ga": 2.94, "In": 3.21, "O": -2.02, "Si": 3.31}}, "run_times": ["r²SCAN+rVV10 relaxation, perturbation theory with a field and Allen–Feldman sums in our DFT code (101 atoms): 559 s on 16 vCPUs (AMD EPYC)."]}